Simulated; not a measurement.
{"title": "Diffusion of Zr through TiAl₃, by Al vacancies", "series": ["Guests in TiAl₃, on the Al site", "Zr in intermetallic compounds, on a host atom's site"], "method": "Plane-wave PAW DFT in our DFT code, in a neutral periodic cell of the ideal crystal, of fixed size, at 0 K, with no zero-point energy or spin–orbit coupling. The learned potential PET-MAD-S 1.6 proposed starting structures, and gives none of the values. r²SCAN relaxed them with quicker settings: a 2×2×2 k-mesh, a smearing of 0.2 eV, coarser grids, larger cores for a host's late metals, and plane waves that fade out around 390 eV. r²SCAN's energies are single points at those structures, on a 6×6×5 mesh (interpolated from a coarser one) with that cutoff at 390 eV and a search for lower electronic and magnetic states, and are extrapolated from a smearing of 0.1 eV to none. PBEsol, RPBE and optB86b-vdW gave single points on the coarse mesh, with spin only where r²SCAN has moments and with those structures stretched to each one's own lattice, and take r²SCAN's correction for the mesh.", "search": "The potential found 19 forms and tried 61 paths between them. r²SCAN then made 16 relaxations, screened the saddles that could matter by single points, and made 10 climbing-image elastic bands, from bent starts. No saddle's vibrations were calculated. The search allows one vacancy, within 5.2 Å of the guest, and at most one host atom on a wrong site, so it leaves out clusters of vacancies. This is diffusion through the perfect lattice, while in a real film grain boundaries are often much faster.", "definitions": "The migration barrier is the highest saddle of the lowest path found on which the guest can travel without end, over the defect's lowest form. The pair has to travel as a whole, so the vacancy must also get round the guest, or leave it and come back. A binding energy is positive where the two attract. The activation energies are the highest saddle over the lone guest on its site, with and without the cost of making the vacancy, and hold at low temperature while few guests are paired. But where a vacancy costs less than the binding energy, most guests on these sites are paired in equilibrium, so the one with equilibrium vacancies counts from the pair, and equals the migration barrier. Clusters aren't allowed for. A guest that prefers another sort of site has to pay that difference too. A removed host atom goes to a reservoir at either of two limits. Each is where the host meets that pure element (hexagonal close-packed Ti; face-centred cubic Al) or, if that comes first, where the other element's vacancies cost nothing. Each method has its own limits, which are named as in r²SCAN. These are outer bounds, which ignore antisites, the host's other compounds and any that the guest would form. A relaxation volume is by how much the defect would swell the crystal at a fixed shape (which the bulk modulus also assumes), and directions are on the conventional cell's three axes.", "known_errors": "Against measurements, the main method's activation energies with equilibrium vacancies, taken at a pure element's chemical potential or midway between the two and not at these records' narrower limits, were 51% off on average (2.25 eV, and at worst 101% too high, for Mo in MoSi₂) for 10 cases in TiC, ZrC, NbC, NiAl, MoSi₂, TiSi₂, CoSi₂ and TiN, and 9 were too high. That misses our mark for the values. The other functionals erred alike. The cell's size and the search's limits explain a part. The rest, which wasn't tested, is probably that real samples are off stoichiometry, and diffuse by clusters of defects or along boundaries. So diffusion in a real film may be many decades faster. The barrier wasn't checked apart from the other terms. In tests, a final mesh 1.6 times as dense moved 9 barriers by 0.01 eV on average (0.4% of their size, and 0.03 eV at most), and 21 vacancies' formation energies by 0.03 eV on average (1.4% of their size, and 0.13 eV at most). Cells of twice the size moved 14 barriers by 0.09 eV on average (3.0% of their size, and 0.39 eV at most), and 12 vacancies' formation energies by 0.07 eV on average (2.3% of their size, and 0.29 eV at most). VASP in our DFT code's place moved 7 barriers by 0.01 eV on average (0.3% of their size, and 0.02 eV at most), and 4 vacancies' formation energies by 0.01 eV on average (0.3% of their size, and 0.02 eV at most). The search can miss a lower path or form. Of 53 routes that a test searched again, twice as hard and with other potentials, 4 ended with a saddle or a resting form over 0.1 eV lower, and 2 with one that much higher, by up to 23% of the barrier. Binding energies are less sure in proportion. The denser mesh moved 7 of them by 0.03 eV on average (9% of their size, and 0.06 eV at most), and the larger cells moved 10 by 0.04 eV (10%, and 0.14 eV at most).", "doubts": ["Some of these results are doubtful; see the notes after them."], "host": {"name": "TiAl₃", "structure": "TiAl₃ type", "space_group": "I4/mmm (139)", "r²SCAN lattice constants, Å": [3.825, 3.825, 8.56], "r²SCAN bulk modulus, GPa": 115, "supercell": "108 sites, at least 11.48 Å from their images", "formation energy, eV per atom": {"r²SCAN": -0.44, "PBEsol": -0.4, "RPBE": -0.39, "optB86b-vdW": -0.4}, "r²SCAN mean Bader charges, e": {"Ti": 0.9, "Al": -0.3}, "r²SCAN chemical potentials, in eV from the pure elements'": {"Ti-rich": {"Ti": 0.0, "Al": -0.58}, "Al-rich": {"Ti": -1.74, "Al": 0.0}}}, "values": {"migration barrier, eV": {"r²SCAN": 1.86, "PBEsol": 1.74, "RPBE": 1.62, "optB86b-vdW": 1.68}, "vacancy's formation energy, eV": {"against pure Al": {"r²SCAN": 2.55, "PBEsol": 2.56, "RPBE": 2.28, "optB86b-vdW": 2.44}, "Ti-rich": {"r²SCAN": 1.97, "PBEsol": 2.02, "RPBE": 1.76, "optB86b-vdW": 1.9}, "Al-rich": {"r²SCAN": 2.55, "PBEsol": 2.56, "RPBE": 2.28, "optB86b-vdW": 2.44}}, "activation energy with equilibrium vacancies, eV": {"Ti-rich": {"r²SCAN": 3.05, "PBEsol": 3.02, "RPBE": 2.7, "optB86b-vdW": 2.83}, "Al-rich": {"r²SCAN": 3.63, "PBEsol": 3.56, "RPBE": 3.22, "optB86b-vdW": 3.37}}, "binding energy of the lowest pair, eV": {"r²SCAN": 0.78, "PBEsol": 0.74, "RPBE": 0.68, "optB86b-vdW": 0.74}, "activation energy at a fixed concentration of vacancies, eV": {"r²SCAN": 1.08, "PBEsol": 1.0, "RPBE": 0.94, "optB86b-vdW": 0.93}, "the path's highest hop that moves the guest": {"in which": "the guest moves 2.41 Å", "its top over the lowest pair, eV": {"r²SCAN": 1.27, "PBEsol": 1.2, "RPBE": 1.13, "optB86b-vdW": 1.19}}, "directions": "That barrier is for travel within the (0 0 1) plane or any equivalent. A vacancy that goes further than 5.2 Å from the guest wasn't tried, and might open more directions at that barrier.", "migration barrier in all three dimensions (an upper bound), eV": {"r²SCAN": 2.63, "PBEsol": 2.37, "RPBE": 2.28, "optB86b-vdW": 2.31}, "agreement": "r²SCAN, PBEsol, RPBE and optB86b-vdW put the migration barrier from 1.62 to 1.86 eV, a spread of 13% of r²SCAN's value."}, "rates": {"about": "Each is log₁₀ of a rate in s⁻¹, as ν exp(−E/kT) with that functional's energy. ν is 5.7 THz, the frequency in a sine-shaped well of the limiting hop's r²SCAN height, length and mass. That leaves out the entropy and the number of equivalent hops, which can add two or more decades, and an error of 0.1 eV is 0.75 decades at 400 °C.", "one pair's passages over the highest saddle": {"100 °C": {"r²SCAN": -12.3, "PBEsol": -10.8, "RPBE": -9.1, "optB86b-vdW": -9.9}, "400 °C": {"r²SCAN": -1.2, "PBEsol": -0.3, "RPBE": 0.7, "optB86b-vdW": 0.2}, "800 °C": {"r²SCAN": 4.0, "PBEsol": 4.6, "RPBE": 5.2, "optB86b-vdW": 4.9}}}, "the lowest form, in r²SCAN": {"form": "The guest is on a site of Al, 0.25 Å from its centre. Empty or shared site: Ti (2.5 Å from the guest). An atom of Ti (3.5 Å from the guest) stands on a site of Al.", "guest's nearest atoms' distances, Å": {"Ti": [2.82, 2.83, 3.0, 3.54], "Al": [2.83, 2.83, 2.86, 2.86, 2.99, 2.99, 3.01, 3.01, 3.46]}, "guest's Bader charge, e": 0.8, "guest's Bader volume, Å³": 17.7, "guest's moment, μB": -0.03, "relaxation volume, Å³": 4.8, "atoms around the guest (x y z from it, Å)": "Ti 2.16 1.81 0.00; Al -1.79 -0.21 2.19; Al -1.79 -0.21 -2.19; Ti -1.78 -2.21 0.00; Al 0.23 1.79 -2.22; Al 0.23 1.79 2.22; Al 2.10 -0.19 -2.12; Al 2.10 -0.19 2.12; Ti 2.10 -2.15 0.00; Al 0.17 -2.13 2.11; Al 0.17 -2.13 -2.11; Al 0.02 3.46 0.00"}, "the highest saddle, in r²SCAN": {"on a hop in which": "an atom of Al moves 2.85 Å", "that atom's nearest atoms' distances, Å": {"Al": [2.44, 2.49, 2.75], "Ti": [2.63, 3.11], "Zr": [2.69]}, "guest's nearest atoms' distances, Å": {"Al": [2.69, 2.7, 2.75, 2.86, 2.87, 2.88, 2.89, 2.9, 2.93, 2.96], "Ti": [2.82]}, "guest's moment, μB": 0.04, "relaxation volume, Å³": 11.2, "atoms around the guest (x y z from it, Å)": "Al 1.19 -2.08 1.23; Al 1.94 1.88 -0.01; Al -2.01 1.87 0.00; Ti -1.92 -2.07 -0.01; Al -0.04 1.86 -2.18; Al -0.06 1.87 2.18; Al 1.90 -0.08 -2.16; Al -1.95 -0.11 2.13; Al -1.97 -0.10 -2.13; Al 0.00 -2.05 -2.10; Al 1.94 0.08 2.23"}, "path": {"about": "Energies here are r²SCAN's with the quicker settings, over form A, which is the lowest with the final ones. These hops can be repeated without end, and each round advances the guest by 3.83 Å along [0 1 0] on average.", "forms": {"A": {"energy, eV": 0.0, "form": "The guest is on a site of Al, 0.25 Å from its centre. Empty or shared site: Ti (2.5 Å from the guest). An atom of Ti (3.5 Å from the guest) stands on a site of Al."}, "B": {"energy, eV": 0.61, "form": "The guest is on a site of Al, 0.01 Å from its centre. Empty site: Al (3.8 Å from the guest)."}, "C": {"energy, eV": 1.03, "form": "The guest is on a site of Al, 0.07 Å from its centre. Empty site: Al (2.8 Å from the guest)."}, "D": {"energy, eV": 1.0, "form": "The guest is on a site of Al, 0.03 Å from its centre. Empty site: Al (4.8 Å from the guest)."}, "E": {"energy, eV": 0.44, "form": "The guest is on a site of Ti, 0.07 Å from its centre. Empty or shared site: Al (2.7 Å from the guest). An atom of Ti (2.8 Å from the guest) stands on a site of Al."}, "F": {"energy, eV": 0.93, "form": "The guest is on a site of Ti, 0.07 Å from its centre. Empty or shared site: Al (2.8 Å from the guest). An atom of Ti (2.8 Å from the guest) stands on a site of Al."}}, "hops": [{"from": "A", "to": "B", "in which": "an atom of Ti moves 2.52 Å", "top, eV": 1.44}, {"from": "B", "to": "C", "in which": "an atom of Al moves 2.69 Å", "top, eV": 1.81}, {"from": "C", "to": "D", "in which": "an atom of Al moves 2.61 Å", "top, eV": 1.67}, {"from": "D", "to": "D", "in which": "an atom of Al moves 2.7 Å", "top, eV": 1.75}, {"from": "D", "to": "C", "in which": "an atom of Al moves 2.61 Å", "top, eV": 1.67}, {"from": "C", "to": "B", "in which": "an atom of Al moves 2.69 Å", "top, eV": 1.81}, {"from": "B", "to": "A", "in which": "an atom of Ti moves 2.52 Å", "top, eV": 1.44}, {"from": "A", "to": "E", "in which": "the guest moves 2.41 Å", "top, eV": 1.31}, {"from": "E", "to": "F", "in which": "an atom of Al moves 2.85 Å", "top, eV": 1.9}, {"from": "F", "to": "F", "in which": "an atom of Al moves 2.81 Å", "top, eV": 1.8}, {"from": "F", "to": "E", "in which": "an atom of Al moves 2.85 Å", "top, eV": 1.9}, {"from": "E", "to": "A", "in which": "the guest moves 2.41 Å", "top, eV": 1.31}]}, "notes_on_the_results": {"doubts": ["A host atom's hop limits the path, and atoms can take wrong sites well under its top. Cycles with two host atoms on wrong sites weren't tried, so the barrier is an upper bound.", "The host's atoms are arranged otherwise in the lowest pair than round the lone vacancy. The other methods take r²SCAN's choice for each, which may itself make their binding energies differ."]}, "run_times": ["r²SCAN relaxation of the perfect supercell, in our DFT code (108 atoms): 36 s on 16 vCPUs (AMD EPYC).", "r²SCAN single points at the full cutoff, on the fine mesh with a search for lower electronic states, and on the coarse mesh, in our DFT code, 9 runs (107 to 108 atoms): 503 to 1,976 s each on 16 vCPUs (AMD EPYC, Intel Xeon).", "single points in PBEsol, RPBE, optB86b-vdW, in our DFT code, 4 runs (107 to 108 atoms): 55 to 7,569 s each on 8 vCPUs (AMD EPYC, Intel Xeon).", "relaxations of a reference crystal or molecule in each functional, in our DFT code, 8 runs (1 to 4 atoms): 5 to 43 s each on 8 vCPUs (AMD EPYC, Intel Xeon).", "a search for forms and paths with the learned potential PET-MAD-S 1.6, which only proposes structures (107 atoms): 611 s on 8 vCPUs (Intel Xeon).", "a stretch of the search for the lowest path, which is many r²SCAN relaxations and elastic bands, in our DFT code, 2 runs (107 atoms): 825 to 2,891 s each on 16 vCPUs (AMD EPYC).", "a search for single sites' forms with the learned potential PET-MAD-S 1.6, which only proposes structures, 2 runs (107 to 108 atoms): 124 to 367 s each on 4 vCPUs (AMD EPYC, Intel Xeon).", "r²SCAN relaxations of one site, in our DFT code, 2 runs (107 to 108 atoms): 139 to 165 s each on 8 vCPUs (AMD EPYC, Intel Xeon)."]}